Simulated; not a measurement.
{"formula": "NpAsS", "space_group": "P2_1/m", "property": "electric field gradients and quadrupole couplings", "method": {"name": "r²SCAN", "program": "dft", "known_error": "In our tests on 74 crystals, none a known magnet or with a U, 83 quadrupole couplings lay typically 10% from the measured ones, but small ones can be far off, and in four salts with nearly degenerate d orbitals Fe's Mössbauer splittings were mostly 1.6 to 3 times too large."}, "notes": ["The gradients are for atoms at rest. Vzz is the tensor's principal value of largest size. A coupling is the size of eQVzz/h, for the isotope's tabulated quadrupole moment Q (Stone, IAEA, INDC(NDS)-0833, 2021).", "Spin–orbit coupling is left out, which can move the gradients at and beside Np. In our tests it moved some heavy elements' by next to nothing, and Bi's in Bi₂Se₃ by over half.", "The gradients are those of the magnetic state, whose order, uneven filling of the orbitals or slight distortion can give a site a gradient or an asymmetry that the structure's symmetry forbids. Where it makes a site's atoms differ, the largest is given. An NQR line leaves out the hyperfine field of that order, which would split it.", "The remaining notes are on the crystal's structure and ground state.", "A partly filled 5f shell has several states in r²SCAN, and a calculation can end in one that is up to 0.1 eV per atom above the lowest, with another gap and another ranking of the magnetic orders. In our tests, r²SCAN's volumes for metals with moments on uranium, plutonium or americium ran from 6% too small to 15% too large. An order of the 5f electrons can distort a crystal far more here than it really does: in our tests it strained a cubic one by 3.5%.", "The ground state's moments on neptunium are the spins alone, without the orbital moments that spin–orbit coupling brings. The real moments on neptunium, and their order, may be quite different, and in many such metals they vanish.", "DFT can miss strong correlation in the 5f bands of neptunium, so the real states at the Fermi level may be quite different.", "r²SCAN can give a metal moments that are too large, or that the real one lacks, and can choose the wrong order."], "caution": "Some of these results are doubtful; see the notes after them.", "structure": {"cell": {"a": 3.946, "b": 3.898, "c": 8.544, "beta": 90.72}, "sites": [["Np", "2e", 0.2397, 0.25, 0.29], ["As", "2e", 0.7108, 0.25, 0.005], ["S", "2e", 0.2545, 0.25, 0.6299]], "relaxed_in": "r²SCAN", "starting_structure": "a calculated one from the Materials Project"}, "values": {"sites": {"Np": {"Vzz_1e21_V_per_m2": null}, "As": {"Vzz_1e21_V_per_m2": -30.3, "asymmetry": 0.2, "Vzz_axis": "along c", "isotope": "75As", "quadrupole_coupling_size_MHz": 228, "highest_NQR_line_MHz": 115}, "S": {"Vzz_1e21_V_per_m2": -1.75, "asymmetry": 0.08, "isotope": "33S", "quadrupole_coupling_size_MHz": 2.94, "highest_NQR_line_MHz": 1.47}}}, "ground_state": {"method": "r²SCAN", "program": "dft", "energy_above_hull_meV_per_atom": 0, "magnetic_order": "ferromagnetic", "kind_of_order_is_decided_in_this_method": false}, "notes_on_the_results": {"notes": ["In 10²¹ V/m², Vzz comes out as +7.0 (asymmetry 0.15) at Np. That isn't given as a value, since the f shell may be partly filled, and this calculation can't be relied on for which of its orbitals are filled.", "By Löwdin's projections, As's p orbital along the axis of Vzz holds 1.40 electrons, and the two across it 0.99 each on average. These counts move charge from anions to cations, so they compare only between sites with like neighbours, and to about 0.03 electron. In our tests such counts followed large changes of a gradient, but not always those of about 10%.", "At S, a coarser mesh of k-points may change the gradient by up to a quarter, or by 0.04 × 10²¹ V/m² where it is small.", "The remaining notes are on the crystal's structure and ground state.", "The crystal's relaxation began in space group P4/nmm with 6 atoms in the primitive cell, and didn't keep that symmetry.", "The magnetic order is undecided, since the lowest states are too close to rank with confidence.", "Spin–orbit coupling takes the ground state's density of states at the Fermi level from 0.11 to 0.15 per eV per atom."]}, "run_times": {"this_property": ["r²SCAN single point with electric field gradients, 2 runs (12 atoms, spin-polarised): 94 s (336 k-points) and 3.3 min (720 k-points) on 16 vCPUs (AMD EPYC).", "r²SCAN single point (12 atoms, 336 k-points, spin-polarised): 1.8 min on 16 vCPUs (AMD EPYC).", "Together these used 1.8 vCPU-hours."]}}